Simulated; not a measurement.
{"series": "on α-cristobalite SiO₂(101) with 4.9 single silanols per nm²: M(OEt)₄ binds at O–H and loses OEt as EtOH", "what_changes": "the central atom M", "about": "These values are gathered from the members' own records, and the series may have further members that aren't given here. A pair of members is compared in the methods that have both. The methods disagree on it if two put it in opposite orders, each by more than any stated margin, and it's otherwise too close to tell if one is within that margin. Signs are counted likewise. A percentage is null where the mean size is within the margin. Agreement between methods doesn't show that they're right.", "quantities": [{"quantity": "the barrier from the lowest earlier minimum on the surface to the saddle, in eV", "methods_and_checks": ["Plane-wave PAW DFT on slabs in VASP 6.6.1, with no zero-point terms. A learned potential proposed the structures, r²SCAN+rVV10 converged them, and any other method is a single point on those. This sort of step missed our check against measurements. Against 4 measured apparent activation energies, of silanes with silica's OH and of water with Al–CH₃, with zero-point terms added, r²SCAN+rVV10 was off by 0.27 eV on average (31% of their mean size), and too low in 2. On the same structures the error was 0.26 eV (30%) in HSE06-D3(BJ), 0.28 eV (33%) in rev-vdW-DF2, 0.48 eV (56%) in RPBE. Of 5 differences over 0.3 eV between those cases, r²SCAN+rVV10 had the right sign in 3, and was off by 0.45 eV (55%) on average. One reference was measured in supercritical CO₂, and one is our slope through two measured rates. No barrier of a metal precursor, or on a nitride, was checked. As a rough test of energies, one molecule's ligand exchanges in r²SCAN+rVV10 released this share of a whole cycle's measured heat, which includes the film's condensation: 72% for Al₂O₃. These checks, and any counts of repeated searches, are from calculations in our DFT code, another code. On our DFT code's structures for 81 cases, VASP's barriers and energies differed from that code's by a mean 0.016 eV in r²SCAN+rVV10 (1.4% of their mean size), by 0.009 eV or less in HSE06-D3(BJ) and RPBE (under 1%), and by 0.031 eV in rev-vdW-DF2 (3%). In the 38 quickest of 64 cases that were repeated whole, r²SCAN+rVV10's values differed by a median 0.013 eV (1%). But three of those searches ended with another path or site, and had values up to fourfold, or 1.5 eV, apart. RPBE has no dispersion term, so can put a state that dispersion binds, as it does a large adsorbed molecule, far too high. The methods' agreement is therefore also counted without it. A value “on a cluster” is a hybrid's on the slab, corrected to the named method on a cluster that is cut from it, and so isn't independent of that hybrid's."], "members": [{"member": "Ge", "r²SCAN+rVV10": 0.79, "HSE06-D3(BJ)": 0.99, "rev-vdW-DF2": 0.8, "RPBE": 1.28, "ωB97M-V on a cluster": 0.99}, {"member": "Ti (monomer)", "r²SCAN+rVV10": 0.19, "HSE06-D3(BJ)": 0.4, "rev-vdW-DF2": 0.3, "RPBE": 0.74, "ωB97M-V on a cluster": 0.28}], "agreement": {"margin": 0.03, "all methods but RPBE and ωB97M-V on a cluster": {"on_each_member's_sign": {"agree": 2, "disagree": 0}, "on_each_pair's_order": {"agree": 1, "disagree": 0}}, "all methods": {"on_each_member's_sign": {"agree": 2, "disagree": 0}, "on_each_pair's_order": {"agree": 1, "disagree": 0}}, "HSE06-D3(BJ) against r²SCAN+rVV10": {"on_each_member's_sign": {"agree": 2, "disagree": 0}, "on_each_pair's_order": {"agree": 1, "disagree": 0}, "mean_difference": 0.205, "mean_absolute_difference_as_percent_of_the_mean_size": 41.8, "mean_absolute_difference_in_changes_between_members_as_percent_of_their_mean_size": 1.7}, "rev-vdW-DF2 against r²SCAN+rVV10": {"on_each_member's_sign": {"agree": 2, "disagree": 0}, "on_each_pair's_order": {"agree": 1, "disagree": 0}, "mean_difference": 0.06, "mean_absolute_difference_as_percent_of_the_mean_size": 12.2, "mean_absolute_difference_in_changes_between_members_as_percent_of_their_mean_size": 16.7}, "RPBE against r²SCAN+rVV10": {"on_each_member's_sign": {"agree": 2, "disagree": 0}, "on_each_pair's_order": {"agree": 1, "disagree": 0}, "mean_difference": 0.52, "mean_absolute_difference_as_percent_of_the_mean_size": 106.1, "mean_absolute_difference_in_changes_between_members_as_percent_of_their_mean_size": 10.0}, "ωB97M-V on a cluster against r²SCAN+rVV10": {"on_each_member's_sign": {"agree": 2, "disagree": 0}, "on_each_pair's_order": {"agree": 1, "disagree": 0}, "mean_difference": 0.145, "mean_absolute_difference_as_percent_of_the_mean_size": 29.6, "mean_absolute_difference_in_changes_between_members_as_percent_of_their_mean_size": 18.3}}}, {"quantity": "the largest rise on the whole way from the reactants to the products, any desorption included, in eV", "methods_and_checks": ["Plane-wave PAW DFT on slabs in VASP 6.6.1, with no zero-point terms. A learned potential proposed the structures, r²SCAN+rVV10 converged them, and any other method is a single point on those. This sort of step missed our check against measurements. Against 4 measured apparent activation energies, of silanes with silica's OH and of water with Al–CH₃, with zero-point terms added, r²SCAN+rVV10 was off by 0.27 eV on average (31% of their mean size), and too low in 2. On the same structures the error was 0.26 eV (30%) in HSE06-D3(BJ), 0.28 eV (33%) in rev-vdW-DF2, 0.48 eV (56%) in RPBE. Of 5 differences over 0.3 eV between those cases, r²SCAN+rVV10 had the right sign in 3, and was off by 0.45 eV (55%) on average. One reference was measured in supercritical CO₂, and one is our slope through two measured rates. No barrier of a metal precursor, or on a nitride, was checked. As a rough test of energies, one molecule's ligand exchanges in r²SCAN+rVV10 released this share of a whole cycle's measured heat, which includes the film's condensation: 72% for Al₂O₃. These checks, and any counts of repeated searches, are from calculations in our DFT code, another code. On our DFT code's structures for 81 cases, VASP's barriers and energies differed from that code's by a mean 0.016 eV in r²SCAN+rVV10 (1.4% of their mean size), by 0.009 eV or less in HSE06-D3(BJ) and RPBE (under 1%), and by 0.031 eV in rev-vdW-DF2 (3%). In the 38 quickest of 64 cases that were repeated whole, r²SCAN+rVV10's values differed by a median 0.013 eV (1%). But three of those searches ended with another path or site, and had values up to fourfold, or 1.5 eV, apart. RPBE has no dispersion term, so can put a state that dispersion binds, as it does a large adsorbed molecule, far too high. The methods' agreement is therefore also counted without it. A value “on a cluster” is a hybrid's on the slab, corrected to the named method on a cluster that is cut from it, and so isn't independent of that hybrid's."], "members": [{"member": "Ge", "r²SCAN+rVV10": 0.79, "HSE06-D3(BJ)": 0.99, "rev-vdW-DF2": 0.8, "RPBE": 1.28, "ωB97M-V on a cluster": 0.99}, {"member": "Ti (monomer)", "r²SCAN+rVV10": 0.8, "HSE06-D3(BJ)": 0.64, "rev-vdW-DF2": 0.7, "RPBE": 0.78, "ωB97M-V on a cluster": 0.72}], "agreement": {"margin": 0.03, "all methods but RPBE and ωB97M-V on a cluster": {"on_each_member's_sign": {"agree": 2, "disagree": 0}, "on_each_pair's_order": {"agree": 0, "disagree": 0, "too_close_to_tell": 1}}, "all methods": {"on_each_member's_sign": {"agree": 2, "disagree": 0}, "on_each_pair's_order": {"agree": 0, "disagree": 0, "too_close_to_tell": 1}}, "HSE06-D3(BJ) against r²SCAN+rVV10": {"on_each_member's_sign": {"agree": 2, "disagree": 0}, "on_each_pair's_order": {"agree": 0, "disagree": 0, "too_close_to_tell": 1}, "mean_difference": 0.02, "mean_absolute_difference_as_percent_of_the_mean_size": 22.6, "mean_absolute_difference_in_changes_between_members_as_percent_of_their_mean_size": null}, "rev-vdW-DF2 against r²SCAN+rVV10": {"on_each_member's_sign": {"agree": 2, "disagree": 0}, "on_each_pair's_order": {"agree": 0, "disagree": 0, "too_close_to_tell": 1}, "mean_difference": -0.045, "mean_absolute_difference_as_percent_of_the_mean_size": 6.9, "mean_absolute_difference_in_changes_between_members_as_percent_of_their_mean_size": null}, "RPBE against r²SCAN+rVV10": {"on_each_member's_sign": {"agree": 2, "disagree": 0}, "on_each_pair's_order": {"agree": 0, "disagree": 0, "too_close_to_tell": 1}, "mean_difference": 0.235, "mean_absolute_difference_as_percent_of_the_mean_size": 32.1, "mean_absolute_difference_in_changes_between_members_as_percent_of_their_mean_size": null}, "ωB97M-V on a cluster against r²SCAN+rVV10": {"on_each_member's_sign": {"agree": 2, "disagree": 0}, "on_each_pair's_order": {"agree": 0, "disagree": 0, "too_close_to_tell": 1}, "mean_difference": 0.06, "mean_absolute_difference_as_percent_of_the_mean_size": 17.6, "mean_absolute_difference_in_changes_between_members_as_percent_of_their_mean_size": null}}}, {"quantity": "the saddle's energy from the gas, in eV", "methods_and_checks": ["Plane-wave PAW DFT on slabs in VASP 6.6.1, with no zero-point terms. A learned potential proposed the structures, r²SCAN+rVV10 converged them, and any other method is a single point on those. This sort of step missed our check against measurements. Against 4 measured apparent activation energies, of silanes with silica's OH and of water with Al–CH₃, with zero-point terms added, r²SCAN+rVV10 was off by 0.27 eV on average (31% of their mean size), and too low in 2. On the same structures the error was 0.26 eV (30%) in HSE06-D3(BJ), 0.28 eV (33%) in rev-vdW-DF2, 0.48 eV (56%) in RPBE. Of 5 differences over 0.3 eV between those cases, r²SCAN+rVV10 had the right sign in 3, and was off by 0.45 eV (55%) on average. One reference was measured in supercritical CO₂, and one is our slope through two measured rates. No barrier of a metal precursor, or on a nitride, was checked. As a rough test of energies, one molecule's ligand exchanges in r²SCAN+rVV10 released this share of a whole cycle's measured heat, which includes the film's condensation: 72% for Al₂O₃. These checks, and any counts of repeated searches, are from calculations in our DFT code, another code. On our DFT code's structures for 81 cases, VASP's barriers and energies differed from that code's by a mean 0.016 eV in r²SCAN+rVV10 (1.4% of their mean size), by 0.009 eV or less in HSE06-D3(BJ) and RPBE (under 1%), and by 0.031 eV in rev-vdW-DF2 (3%). In the 38 quickest of 64 cases that were repeated whole, r²SCAN+rVV10's values differed by a median 0.013 eV (1%). But three of those searches ended with another path or site, and had values up to fourfold, or 1.5 eV, apart. RPBE has no dispersion term, so can put a state that dispersion binds, as it does a large adsorbed molecule, far too high. The methods' agreement is therefore also counted without it. A value “on a cluster” is a hybrid's on the slab, corrected to the named method on a cluster that is cut from it, and so isn't independent of that hybrid's."], "members": [{"member": "Ge", "r²SCAN+rVV10": -0.58, "HSE06-D3(BJ)": -0.42, "rev-vdW-DF2": -0.45, "RPBE": 1.25, "ωB97M-V on a cluster": -0.39}, {"member": "Ti (monomer)", "r²SCAN+rVV10": -1.3, "HSE06-D3(BJ)": -1.15, "rev-vdW-DF2": -1.06, "RPBE": 0.78, "ωB97M-V on a cluster": -1.22}], "agreement": {"margin": 0.03, "all methods but RPBE and ωB97M-V on a cluster": {"on_each_member's_sign": {"agree": 2, "disagree": 0}, "on_each_pair's_order": {"agree": 1, "disagree": 0}}, "all methods": {"on_each_member's_sign": {"agree": 0, "disagree": 2}, "on_each_pair's_order": {"agree": 1, "disagree": 0}}, "HSE06-D3(BJ) against r²SCAN+rVV10": {"on_each_member's_sign": {"agree": 2, "disagree": 0}, "on_each_pair's_order": {"agree": 1, "disagree": 0}, "mean_difference": 0.155, "mean_absolute_difference_as_percent_of_the_mean_size": 16.5, "mean_absolute_difference_in_changes_between_members_as_percent_of_their_mean_size": 1.4}, "rev-vdW-DF2 against r²SCAN+rVV10": {"on_each_member's_sign": {"agree": 2, "disagree": 0}, "on_each_pair's_order": {"agree": 1, "disagree": 0}, "mean_difference": 0.185, "mean_absolute_difference_as_percent_of_the_mean_size": 19.7, "mean_absolute_difference_in_changes_between_members_as_percent_of_their_mean_size": 15.3}, "RPBE against r²SCAN+rVV10": {"on_each_member's_sign": {"agree": 0, "disagree": 2}, "on_each_pair's_order": {"agree": 1, "disagree": 0}, "mean_difference": 1.96, "mean_absolute_difference_as_percent_of_the_mean_size": 208.0, "mean_absolute_difference_in_changes_between_members_as_percent_of_their_mean_size": 34.7}, "ωB97M-V on a cluster against r²SCAN+rVV10": {"on_each_member's_sign": {"agree": 2, "disagree": 0}, "on_each_pair's_order": {"agree": 1, "disagree": 0}, "mean_difference": 0.135, "mean_absolute_difference_as_percent_of_the_mean_size": 14.4, "mean_absolute_difference_in_changes_between_members_as_percent_of_their_mean_size": 15.3}}}, {"quantity": "the adsorption energy, in eV", "methods_and_checks": ["Plane-wave PAW DFT on slabs in VASP 6.6.1, with no zero-point terms. A learned potential proposed the structures, r²SCAN+rVV10 converged them, and any other method is a single point on those. This sort of step missed our check against measurements. Against 4 measured apparent activation energies, of silanes with silica's OH and of water with Al–CH₃, with zero-point terms added, r²SCAN+rVV10 was off by 0.27 eV on average (31% of their mean size), and too low in 2. On the same structures the error was 0.26 eV (30%) in HSE06-D3(BJ), 0.28 eV (33%) in rev-vdW-DF2, 0.48 eV (56%) in RPBE. Of 5 differences over 0.3 eV between those cases, r²SCAN+rVV10 had the right sign in 3, and was off by 0.45 eV (55%) on average. One reference was measured in supercritical CO₂, and one is our slope through two measured rates. No barrier of a metal precursor, or on a nitride, was checked. As a rough test of energies, one molecule's ligand exchanges in r²SCAN+rVV10 released this share of a whole cycle's measured heat, which includes the film's condensation: 72% for Al₂O₃. These checks, and any counts of repeated searches, are from calculations in our DFT code, another code. On our DFT code's structures for 81 cases, VASP's barriers and energies differed from that code's by a mean 0.016 eV in r²SCAN+rVV10 (1.4% of their mean size), by 0.009 eV or less in HSE06-D3(BJ) and RPBE (under 1%), and by 0.031 eV in rev-vdW-DF2 (3%). In the 38 quickest of 64 cases that were repeated whole, r²SCAN+rVV10's values differed by a median 0.013 eV (1%). But three of those searches ended with another path or site, and had values up to fourfold, or 1.5 eV, apart. RPBE has no dispersion term, so can put a state that dispersion binds, as it does a large adsorbed molecule, far too high. The methods' agreement is therefore also counted without it. A value “on a cluster” is a hybrid's on the slab, corrected to the named method on a cluster that is cut from it, and so isn't independent of that hybrid's."], "members": [{"member": "Ge", "r²SCAN+rVV10": -1.37, "HSE06-D3(BJ)": -1.41, "rev-vdW-DF2": -1.25, "RPBE": -0.03, "ωB97M-V on a cluster": -1.38}, {"member": "Ti (monomer)", "r²SCAN+rVV10": -1.49, "HSE06-D3(BJ)": -1.54, "rev-vdW-DF2": -1.36, "RPBE": 0.05, "ωB97M-V on a cluster": -1.5}], "agreement": {"margin": 0.03, "all methods but RPBE and ωB97M-V on a cluster": {"on_each_member's_sign": {"agree": 2, "disagree": 0}, "on_each_pair's_order": {"agree": 1, "disagree": 0}}, "all methods": {"on_each_member's_sign": {"agree": 0, "disagree": 1, "too_close_to_tell": 1}, "on_each_pair's_order": {"agree": 0, "disagree": 1}}, "HSE06-D3(BJ) against r²SCAN+rVV10": {"on_each_member's_sign": {"agree": 2, "disagree": 0}, "on_each_pair's_order": {"agree": 1, "disagree": 0}, "mean_difference": -0.045, "mean_absolute_difference_as_percent_of_the_mean_size": 3.1, "mean_absolute_difference_in_changes_between_members_as_percent_of_their_mean_size": 8.3}, "rev-vdW-DF2 against r²SCAN+rVV10": {"on_each_member's_sign": {"agree": 2, "disagree": 0}, "on_each_pair's_order": {"agree": 1, "disagree": 0}, "mean_difference": 0.125, "mean_absolute_difference_as_percent_of_the_mean_size": 8.7, "mean_absolute_difference_in_changes_between_members_as_percent_of_their_mean_size": 8.3}, "RPBE against r²SCAN+rVV10": {"on_each_member's_sign": {"agree": 0, "disagree": 1, "too_close_to_tell": 1}, "on_each_pair's_order": {"agree": 0, "disagree": 1}, "mean_difference": 1.44, "mean_absolute_difference_as_percent_of_the_mean_size": 100.7, "mean_absolute_difference_in_changes_between_members_as_percent_of_their_mean_size": 166.7}, "ωB97M-V on a cluster against r²SCAN+rVV10": {"on_each_member's_sign": {"agree": 2, "disagree": 0}, "on_each_pair's_order": {"agree": 1, "disagree": 0}, "mean_difference": -0.01, "mean_absolute_difference_as_percent_of_the_mean_size": 0.7, "mean_absolute_difference_in_changes_between_members_as_percent_of_their_mean_size": 0.0}}}, {"quantity": "the reaction energy, in eV", "methods_and_checks": ["Plane-wave PAW DFT on slabs in VASP 6.6.1, with no zero-point terms. A learned potential proposed the structures, r²SCAN+rVV10 converged them, and any other method is a single point on those. This sort of step missed our check against measurements. Against 4 measured apparent activation energies, of silanes with silica's OH and of water with Al–CH₃, with zero-point terms added, r²SCAN+rVV10 was off by 0.27 eV on average (31% of their mean size), and too low in 2. On the same structures the error was 0.26 eV (30%) in HSE06-D3(BJ), 0.28 eV (33%) in rev-vdW-DF2, 0.48 eV (56%) in RPBE. Of 5 differences over 0.3 eV between those cases, r²SCAN+rVV10 had the right sign in 3, and was off by 0.45 eV (55%) on average. One reference was measured in supercritical CO₂, and one is our slope through two measured rates. No barrier of a metal precursor, or on a nitride, was checked. As a rough test of energies, one molecule's ligand exchanges in r²SCAN+rVV10 released this share of a whole cycle's measured heat, which includes the film's condensation: 72% for Al₂O₃. These checks, and any counts of repeated searches, are from calculations in our DFT code, another code. On our DFT code's structures for 81 cases, VASP's barriers and energies differed from that code's by a mean 0.016 eV in r²SCAN+rVV10 (1.4% of their mean size), by 0.009 eV or less in HSE06-D3(BJ) and RPBE (under 1%), and by 0.031 eV in rev-vdW-DF2 (3%). In the 38 quickest of 64 cases that were repeated whole, r²SCAN+rVV10's values differed by a median 0.013 eV (1%). But three of those searches ended with another path or site, and had values up to fourfold, or 1.5 eV, apart. RPBE has no dispersion term, so can put a state that dispersion binds, as it does a large adsorbed molecule, far too high. The methods' agreement is therefore also counted without it. A value “on a cluster” is a hybrid's on the slab, corrected to the named method on a cluster that is cut from it, and so isn't independent of that hybrid's."], "members": [{"member": "Ge", "note": "In RPBE another of its products lies lower.", "r²SCAN+rVV10": -1.0, "HSE06-D3(BJ)": -1.1, "rev-vdW-DF2": -0.91, "RPBE": -0.02}, {"member": "Ti (monomer)", "r²SCAN+rVV10": -1.12, "HSE06-D3(BJ)": -1.25, "rev-vdW-DF2": -1.0, "RPBE": -0.06}], "agreement": {"margin": 0.03, "all methods but RPBE": {"on_each_member's_sign": {"agree": 2, "disagree": 0}, "on_each_pair's_order": {"agree": 1, "disagree": 0}}, "all methods": {"on_each_member's_sign": {"agree": 1, "disagree": 0, "too_close_to_tell": 1}, "on_each_pair's_order": {"agree": 1, "disagree": 0}}, "HSE06-D3(BJ) against r²SCAN+rVV10": {"on_each_member's_sign": {"agree": 2, "disagree": 0}, "on_each_pair's_order": {"agree": 1, "disagree": 0}, "mean_difference": -0.115, "mean_absolute_difference_as_percent_of_the_mean_size": 10.8, "mean_absolute_difference_in_changes_between_members_as_percent_of_their_mean_size": 25.0}, "rev-vdW-DF2 against r²SCAN+rVV10": {"on_each_member's_sign": {"agree": 2, "disagree": 0}, "on_each_pair's_order": {"agree": 1, "disagree": 0}, "mean_difference": 0.105, "mean_absolute_difference_as_percent_of_the_mean_size": 9.9, "mean_absolute_difference_in_changes_between_members_as_percent_of_their_mean_size": 25.0}, "RPBE against r²SCAN+rVV10": {"on_each_member's_sign": {"agree": 1, "disagree": 0, "too_close_to_tell": 1}, "on_each_pair's_order": {"agree": 1, "disagree": 0}, "mean_difference": 1.02, "mean_absolute_difference_as_percent_of_the_mean_size": 96.2, "mean_absolute_difference_in_changes_between_members_as_percent_of_their_mean_size": 66.7}}}]}